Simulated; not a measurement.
{"formula": "Cs4K3BaCl8", "space_group": "R-3m", "property": "orbital make-up of the electronic states", "method": {"name": "r²SCAN+rVV10, with Löwdin's projections of the states", "program": "our DFT code", "known_error": "In our tests on 61 crystals, our DFT code and VASP agreed within 0.05 eV on a centre and 1 point on a share nine times in ten, but another choice of orbitals often changes a share by 10 to 60% of itself, and typically moves a centre by 0.1 eV, or by 0.3 for an early metal's d and 0.7 for a metal's p."}, "notes": ["Our DFT code projects the states on free atoms' orbitals, made orthogonal by Löwdin's method, and our own script averages over energy, so counts and shares are approximate.", "A shell's centre is the mean energy of the middle 80% of its filled states, over all its element's atoms, and its marks are the means around their 10% and 90% points. Its count includes its share of the bonds, so a formally empty shell has one too.", "Energies are from the Fermi level, and states are counted down to −17 eV. A shell may have gaps between its marks, so its centre is a mean and needn't be a level. Weight in a distant band can pull a mark far out, and the centre too.", "Densities of states are of both spins, and are converged to about 5%, except beside narrow peaks and in dips. Those at the Fermi level are averaged over about 0.1 eV, so beside a steep edge they take in its tail.", "The empty d shells of Cs and K aren't projected on, though those of Ca, Sr and Ba are. So the other atoms' figures take in part of that weight, and can read up to about a fifth higher than they would beside one of those three.", "The empty d shell of Ba is projected on for the shares, and not for the counts.", "The d shell of Ba is wide enough to take in part of the neighbours' states, so its weight at the Fermi level can be too high.", "These states are calculated without spin–orbit coupling, which would split Ba 5p and Cs 5p."], "caution": "Some of these results are doubtful; see the notes after them.", "values": {"filled_shells": {"Cs 5p": {"electrons_per_atom": 5.9, "centre_eV": -11.7, "lower_mark_eV": -12.0, "upper_mark_eV": -11.5}, "K 3p": {"electrons_per_atom": 5.9, "centre_eV": -16.64, "lower_mark_eV": -16.7, "upper_mark_eV": -16.6}, "Ba 5p": {"electrons_per_atom": 5.7, "centre_eV": -15.91, "lower_mark_eV": -15.9, "upper_mark_eV": -15.9}, "Cl 3p": {"electrons_per_atom": 5.8, "centre_eV": -6.39, "lower_mark_eV": -6.8, "upper_mark_eV": -6.0}}, "states_at_the_fermi_level_per_eV_per_atom": 0.33, "mean_states_per_eV_per_atom_in_ranges_from_the_fermi_level": {"−1.5 to 0 eV": 0.042, "−0.3 to 0 eV": 0.19, "0 to 0.3 eV": 0.53, "0 to 1.5 eV": 0.66}, "shares_at_the_fermi_level_percent": {"Ba 5d": 31, "Cl 3p": 2, "the rest": 67}, "states_at_the_fermi_level_per_eV_per_atom_of_its_element": {"Ba 5d": 1.61, "Cl 3p": 0.015}}, "structure": {"cell": {"a": 9.211, "c": 23.414}, "sites": [["Cs", "3a", 0, 0, 0], ["Cs", "9e", 0.5, 0, 0], ["K", "9d", 0.5, 0, 0.5], ["Ba", "3b", 0, 0, 0.5], ["Cl", "6c", 0, 0, 0.2388], ["Cl", "18h", 0.1655, 0.8345, 0.5706]], "relaxed_in": "r²SCAN+rVV10", "starting_structure": "a calculated one from the Alexandria database"}, "ground_state": {"method": "r²SCAN+rVV10", "program": "our DFT code", "energy_above_hull_meV_per_atom": 68, "magnetic_order": "none"}, "notes_on_the_results": {"notes": ["Within 1.5 eV of the Fermi level the density of states, per eV and atom and averaged over about 0.1 eV, is highest (1.04) at +1.25 eV. Unaveraged, it is under 0.002, as in a gap or a very light band, from about −5.74 to −0.49 eV.", "The rest of the states lies in shells that aren't named, such as most elements' outer s, or in no orbital, as between the atoms. At the Fermi level it is so large that the named shells are a poor description. Most metals' empty p shells aren't projected on, so their neighbours' counts and shares take in part of that weight.", "The remaining notes are on the crystal's structure and ground state.", "The ground state's Fermi level lies about 0.5 eV above a gap of about 5.3 eV, with 1 electron between them for every 16 atoms."]}, "run_times": {"this_property": ["Our DFT code, r²SCAN+rVV10 single point with density of states, 2 runs (16 atoms, 5×5×5 k-mesh, 9×9×9 k-mesh for the density of states): 68 to 69 s each on 16 vCPUs (Intel Xeon).", "Of these, the runs added for the analysis of the shells (methods run: r²SCAN+rVV10) used 18 vCPU-minutes.", "Of these, the runs added for the analysis of the Fermi level (methods run: r²SCAN+rVV10) used 18 vCPU-minutes.", "A calculation may also rest on runs that weren't added for it."]}}